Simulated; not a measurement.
{"formula": "Zr4Mn7Ge6", "space_group": "Im-3m", "property": "optical response and colour of a metal", "method": {"name": "r²SCAN", "program": "dft", "known_error": "In our tests on 21 metals, its reflectance near 633 nm missed the measured one by 4 percentage points in the median, but by 19 to 28 in copper, TiN and AuAl₂, and in an earlier test by 38 in VN."}, "notes": ["The spectrum is that of independent particles, without local fields or spin–orbit coupling. The free electrons' damping isn't calculated, but taken as 0.1 eV. The transitions between bands are smeared by 0.1 eV, and their lifetimes, which would smooth peaks and dips, are left out.", "A reflectance is a flat surface's at normal incidence, and the colour is that of its mirror reflection in daylight. They and ε are means over polarisations. The film is free-standing and has that mean ε, and the sunlight is AM1.5G. The sphere is far smaller than the wavelength, and a value for a range is a mean over photon energy.", "These are the figures of the magnetic order that is given, and can change much with that order. The plasma energy and colour can be far off if the moments are false.", "The lowest plasmon is taken as the first energy at which ε₁ rises through zero with an ε₂ under 2, or under 5 if that zero is sharp. The strongest peak of energy loss can lie far higher. Over 8 eV ε₁ often grazes zero, so the plasmon can be many eV wide, and another zero could have counted. Its energy hasn't been tested against measurement.", "The remaining notes are on the crystal's structure and ground state.", "r²SCAN can give a metal moments that are too large, or that the real one lacks, and can choose the wrong order.", "r²SCAN's large moments on Mn made several metals' volumes over 5% too large in our tests."], "structure": {"cell": {"a": 8.152}, "sites": [["Zr", "8c", 0.25, 0.25, 0.25], ["Mn", "2a", 0, 0, 0], ["Mn", "12d", 0.25, 0, 0.5], ["Ge", "12e", 0.3124, 0, 0]], "relaxed_in": "r²SCAN", "starting_structure": "a calculated one from the Open Quantum Materials Database"}, "values": {"unscreened_plasma_energy_of_free_electrons_eV": 2.34, "lowest_plasmon_eV": 17.9, "interband_onset_eV": null, "reflectance_percent": {"450 nm": 46, "550 nm": 46, "633 nm": 51, "650 nm": 52}, "permittivity_at_633_nm": {"ε1": 0.78, "ε2": 18}, "interband_ε2": {"0.5 eV": 68, "0.75 eV": 46, "1 eV": 36, "1.25 eV": 29, "1.5 eV": 27, "2 eV": 18, "3 eV": 15, "5 eV": 12}, "colour_CIELAB": {"L*": 74, "a*": 4, "b*": 1, "C*": 4}, "sunlight_absorbed_by_an_opaque_piece_percent": 45, "daylight_through_a_10_nm_film_percent": 28, "absorption_of_a_small_sphere_in_water_um2_per_um3": {"400 to 700 nm": 14, "700 to 1350 nm": 5.2}, "mean_interband_ε2_from_800_to_2500_nm": 38}, "ground_state": {"method": "r²SCAN", "program": "dft", "energy_above_hull_meV_per_atom": 98, "magnetic_order": "ferrimagnetic"}, "notes_on_the_results": {"notes": ["The mean ε₁ first rises through zero at 1.12 eV, but with an ε₂ of 30 that is too damped to count as a plasmon. The lowest zero that is sharp, or has little loss, is the plasmon at 17.90 eV.", "The mean ε₂ of the transitions between bands is already over 1 at 0.3 eV, the lowest energy that is looked at, so no onset is given. A clear window, in which it stays under 1 just above the plasmon, is looked for only where the plasmon lies under 5 eV.", "The absorption of a small sphere of it in water has no strong, clear peak between 0.5 and 5 eV, but rises to 44 μm² per μm³ by 5 eV. The sphere's plasmon needs ε₁ near −3.5 and a small ε₂."]}, "run_times": {"this_property": ["r²SCAN single point with independent-particle optics (17 atoms, 7×7×7 k-mesh, 263 bands, k·p interpolation between the k-points, spin-polarised): 3.0 min on 16 vCPUs (Intel Xeon)."]}}